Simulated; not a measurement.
{"film": "Rh", "face": "Rh(111)", "precursor": "Rh(C2H4)2(acac)", "co_reactants": ["CH3CH2I", "H2"], "abbreviations": {"Hacac": "acetylacetone (enol), C5H8O2", "acac": "acetylacetonate, C5H7O2"}, "about": "A calculated cycle of thermal atomic layer deposition (ALD), in growth on one face of the film itself, so it says nothing of nucleation on another material. Its values are calculated, and use a measurement only where they say so. The precursor and the process may never have been tried, and volatility wasn't calculated. * marks an adsorbed species, (g) a gas and (s) a solid. Formulas show which atoms are joined, and no multiple bonds.", "caveat": "In rev-vdW-DF2's tests of this slab with Cl, CO and an adatom, a finer k-mesh than the energies' moved an energy of adsorption by up to 0.01 eV (0.6%), a wider cell (where the site was the same) by 0.04 eV (2.1%), and more held layers by 0.06 eV (3.0%), where the percentages are of those energies' mean size. The clean slab has no moment in rev-vdW-DF2, but r²SCAN+rVV10 has a magnetic state that is 3 meV an atom lower, which isn't used.", "series": ["Thermal ALD on Rh(111) with CH3CH2I and then H2, in which the metal's precursor changes", "Thermal ALD on Rh(111) from Rh(C2H4)2(acac), in which the co-reactant changes", "Thermal ALD from Rh(C2H4)2(acac) and CH3CH2I and then H2, in which the film or its face changes"], "conditions": "Rh(C2H4)2(acac) at 10 Pa for 2 s, then CH3CH2I at 100 Pa for 10 s, then H2 at 100 Pa for 10 s, each followed by 5 s in vacuum.", "method": {"slab": "The slab was cut from the crystal at rev-vdW-DF2's lattice (a = 3.811 Å), and is 6.6 Å thick, with its lowest 50% of atoms held.", "dft": "Plane-wave PAW DFT in our DFT code. Each adsorbed fragment and each step was calculated alone on a slab about 11 to 14 Å wide. Learned potentials proposed poses and paths, and rev-vdW-DF2 gave the structures and the adsorbates' harmonic vibrations. r²SCAN+rVV10, optB88-vdW and RPBE are single points on those. optB88-vdW is close kin to rev-vdW-DF2, so their agreement shows little. RPBE has no dispersion, and can leave a molecule unbound on those structures, which acts as a false barrier to its landing, so its kinetics means little for bulky precursors.", "network": "The steps were listed by rule: the loss of each ligand, the scissions of small fragments, chosen transfers of H and of ligands, and the ways to volatile products. A step outside that list may be faster. A metal complex or silane that any of our cycles doses is taken only in the pose in which it lands, even where a step makes it on the face. Some have a form that is lower by 0.2 to about 2 eV, so such a step can be far too slow. A larger ligand breaks down only by the one or two routes that a rough search with the learned potential PET-MAD found easiest, and takes H in one order. That choice matters: for one Ru precursor, adding other cycles' carbon fragments cut the growth 7 to 600 times, and the precursor's own deposition thousands of times.", "rates": "Harmonic transition-state theory, on the adsorbates' own modes less a saddle's lowest, with those under 50 cm⁻¹ raised to that, and ideal gases with their full entropy. There's no tunnelling, and equivalent paths count once. Diffusion and a molecule's landing in its adsorbed state are assumed to have no barrier. An atom joins or leaves a solid, with no barrier, as a bare adatom. On a flat face a lone one usually lies well above the solid, so the last ligand may leave more easily at a real step or island. A metal atom can also do so with one of the face's O, as at a kink, and in a further run with one halogen. Either can give etching, which may or may not be real. Where DFT's layers of a compound film's own elements, or of Al or Zn, gather into islands, atoms also pass straight between those and the solids, which can speed etching as well as growth, though a step's values are a lone adatom's. Other atoms first have to leave theirs.", "simulation": "Our own mean-field rate equations, with 15 sites a nm² and nothing fitted to measurements, ran from the clean face for up to 100 cycles. Residues can go on building up for thousands, so even a growth that isn't marked as still changing may later fall, or stop. By-products never return, one with a metal, Si or B but no C or H leaves no faster than its vapour pressure in that functional allows (where it isn't also a reactant, and the calculated solids and 100 Pa of O2 can make it up; RPBE's is often many powers of ten above the others', and can give false etching), and the face keeps its structure. In a cycle, residues stay on top and block the face, and a solid that their chemical potentials favour is only noted. The precursor was also run by itself, on the steps that all its cycles on this face share, and once more with its metal's carbides, nitrides, oxides and phosphides free to grow and one atomic layer of the film within reach. Any carbon of its own can also become graphite, with no barrier, in a third such run, and in no other. In those three its own O, and its N except on a nitride, are crowded as its other fragments are. No other solid has a surface of its own, so the model can miss the growth of an oxide that ends a real window. The cycles ended sooner only where they repeated exactly, or were very slow to integrate. Any others are marked as still changing if their deposit varied by over 5% plus 0.005 atoms a nm² in the last 30, unless they swing. A swing's mean can depend on the time steps. Bare foreign adatoms that are under 1e-20 a site name no solid, unless the face also holds islands of them, or bare carbon chains.", "crowding": "A fragment's binding weakens as in DFT's layers of it, or of one with the same two or more atoms other than H, and steeply beyond the densest, which a small cell can make too sharp for a large ligand. Any other, and NH3, is raised by the layer's spreading pressure times its van der Waals footprint, and if it's volatile by at most its binding. Any attraction in DFT's layers is left out, unless single atoms gather into islands. A gas with a calculated vapour pressure counts as volatile above 1e-4 Pa, a sharp switch that can itself start or stop the growth. Only this cycle's own layers lend their curves, so another cycle on this face may crowd the same fragment differently. A molecule that may lie on top of the layer takes almost no room, so one that evaporates slowly can pile up past a layer. A metal complex's saddle is raised as its reactants are, and any other by the mean of its two sides. There are no hydrogen bonds between unlike species, so NH3 and H2O are hindered too much. In 5678 of our rev-vdW-DF2 calculations of a fragment or a saddle in a layer of another, made after this rule was chosen, the mean rise was 0.52 eV, and 0.80 eV by this rule, whose mean error was 0.50 eV (77% of the rises' mean size). 40% of those layers were of O, CO, Cl or F, and 75% on pure metals. A full layer can jam, since a step's products need their whole size in it, which can give a false lack of growth. Growth can be very sensitive to those sizes: making one residue 7% smaller cut one cycle's a hundredfold, and giving fragments that differ only in H their own sizes, in place of one, moved some onsets by over 200 K, in several functionals alike. The model also assumes that H crowds only H, that bare metal atoms crowd only each other, that a co-reactant's own O, N, halogen, Si, B, Al or Zn species crowd only each other (but for O beside a halide or oxide precursor), and that all the rest crowd each other. In DFT's layers those groups do crowd each other. The assumption stands in for a real layer's defects and for reactions on top of it, so the groups' amounts can add up to more than a real face holds. One further run has a single group. Where a layer was calculated in two cells, and its lone fragment binds more strongly in the wider one than in the narrower, that gain is left out, as is any smaller repulsion."}, "checks_against_measurements": ["This model missed our pass mark against published processes (70% of each outcome right, and temperatures within 50 K, better than guessing their median and 75% in order). So did an earlier version, whose cases guided its changes. It ran at its own doses, on flat faces, and is fitted to no case, but wasn't built blind to any. Growth counted, self-limited or not, at any temperature that the paper tried, unless one foreign solid stayed favoured. The figures are rev-vdW-DF2's. Its new cases are too few for a pass. Of 6 processes that grew the metal, it grew it in 3, but all of those are just old cases with one more dose. In 6 that grew an oxide or a nitride, it grew no metal, but nothing else either. For 7 precursors, its temperatures of decomposition were a mean 219 K from the published ones (42% of the absolute temperature; +162 K with its sign), or 120 K (23%; +40 K) if their carbon can become graphite, against 85 K for guessing their median. Many of the published ones are only upper bounds, and one is disputed. On the old cases, which are no test of the changes, it grew the metal in 19 of the 24 that did (RPBE in 4, and rev-vdW-DF2 in 2 if every adsorbate crowds every other), and wrongly in 3 of the 11 that didn't. It was off by 78 K (16%; +58 K) in 18 lowest reported temperatures of growth, against 47 K for guessing, and by 267 K (50%; +255 K) in 8 of decomposition, or 126 K (24%; +37 K) with graphite, against 86 K. Temperatures outside 50 to 650 °C count as those ends, and without graphite 9 of the 15 precursors didn't decompose below 650 °C. Most of the processes that grew the metal burn the ligands of Ru, Rh or Ir, and none confirms the model's growth from a chloride, or of a silicide or an aluminide.", "Against the tabulated enthalpies of 26 whole reactions of 12 precursors (halides, carbonyls and RuO₄), for each molecule of precursor, the mean absolute error was 1.57 eV (47% of the mean size) in rev-vdW-DF2, 1.59 (47%) in r²SCAN+rVV10, 1.94 (57%) in optB88-vdW and 1.76 (52%) in RPBE. Every one was too far uphill in every method, so the methods' spread doesn't show this error. VASP repeated three of them in all but RPBE, and was a further 0.05 to 0.36 eV uphill (2% to 13% of the error). In rev-vdW-DF2, 93 differences between them of over 0.3 eV (5.1 on average) were 15% off, and 95% had the right sign. So rev-vdW-DF2 missed our pass mark (0.5 eV and 15%). For 3 that burn two precursors' ligands, the mean absolute error was 5.53 eV (8.9% of the mean size) in rev-vdW-DF2, 4.46 (7.1%) in r²SCAN+rVV10, 5.67 (9.1%) in optB88-vdW and 4.88 (7.8%) in RPBE. So rev-vdW-DF2 missed our pass mark (the same).", "Against 15 barriers of small molecules on Ru, Rh, Ir and NiAl, derived from measurements (three are those of functionals that match molecular beams, one of them RPBE), the mean absolute error was 0.41 eV (46% of the mean size) in rev-vdW-DF2, 0.50 (55%) in r²SCAN+rVV10, 0.35 (39%) in optB88-vdW and 0.16 (18%) in RPBE. On average rev-vdW-DF2 put the 7 from the gas 0.56 eV (77%) too low, the 5 splittings on the surface 0.29 eV (31%) too low and the 3 recombinations 0.28 eV (22%) too high. In rev-vdW-DF2, 29 differences between them of over 0.2 eV (0.87 on average) were 58% off, and 86% had the right sign. So rev-vdW-DF2 missed our pass mark (0.2 eV and 25%, with differences under 50% off and 85% right in sign). RPBE met it. Trends between faces are barely tested. No measured case had a halogen, a precursor or a large ligand, or was on Mo or a silicide.", "Against 9 binding energies of H, O and small molecules on Ru, Rh and Ir, derived from measurements, the mean absolute error was 0.33 eV (29% of the mean size) in rev-vdW-DF2, 0.49 (43%) in r²SCAN+rVV10, 0.33 (29%) in optB88-vdW and 0.29 (25%) in RPBE. In rev-vdW-DF2, all of them were too strong. RPBE's error is mostly that of NH₃ and two alkanes, which it binds too weakly or not at all. In rev-vdW-DF2, 7 differences between them of over 0.2 eV (0.61 on average) were 25% off, and 100% had the right sign. So rev-vdW-DF2 missed our pass mark (0.2 eV and 25%, with differences under 50% off and 85% right in sign). Trends between faces are barely tested. No measured case had a halogen, a precursor or a large ligand, or was on Mo or a compound."], "this_network": {"fragments": 64, "steps": {"with a saddle": 86, "with no saddle on their lowest proposed path": 1, "with an estimated top": 3, "dropped, since a fragment of theirs falls apart by itself": 3}, "layers": 13}, "how_steps_are_given": "Each functional's list is the reaction energy and the barrier (electronic, in eV), and log10 of the rate constant per second at 200, 300 and 400 °C. All are for the bare face, and count from reactants that lie apart, so crowding changes them. A rate is the constant times each reactant's coverage, and a landing's is for one site at its dose's pressure. The bonds and the prefactor are rev-vdW-DF2's, and the prefactor goes with the electronic barrier at 300 °C. The lists of fastest steps rank only scissions, chosen transfers and desorption, and not additions or most other reverse steps, which may be faster.", "cycle": {"simulation": "rev-vdW-DF2's at 275 °C", "outcome": "self-limited growth", "its last cycle's balance for each Rh atom, to two figures, without traces but with side reactions, which an endless supply of gas can make huge": "Rh(C2H4)2(acac)(g) + 3.9 CH3CH2I(g) + 3.7 H2(g) → Rh(s) + 4.7 C2H4(g) + 2 CO(g) + 1.3 I2(g) + 5.5 CH4(g) + 1.4 HI(g)", "doubt": "For its gases to leave at 275 °C, the model's crowding has to weaken their binding: I2's by at least 2.6 eV. On a real face they may stay, or react in another way.", "route": "One closed route along that cycle's net flows, for one unit of Rh. Others run beside it, so its net reaction needn't be the balance. On balance this route takes up no CH3CH2I.", "net": {"reaction": "Rh(C2H4)2(acac)(g) + 5/2 H2(g) → Rh(s) + 2 C2H4(g) + 2 CO(g) + 3 CH4(g)", "electronic energy, and free energy at 200, 300 and 400 °C with each gas at 1 bar, in eV": {"rev-vdW-DF2": [0.12, -2.62, -3.2, -3.75], "r²SCAN+rVV10": [0.23, -2.51, -3.09, -3.64], "optB88-vdW": [0.05, -2.69, -3.26, -3.82], "RPBE": [-0.98, -3.73, -4.3, -4.86]}, "agreement": "The functionals agree on the sign at 300 °C, where they differ by up to 1.21 eV, or 35% of its mean size.", "by_other_methods": {"about": "Enthalpy at 298 K, partly from measurement. The gases and the solid's free atoms are in each method, in Gaussians, with rev-vdW-DF2's vibrations. The atoms condense by their elements' measured enthalpies of sublimation (CRC Handbook, 2000), and a compound forms from its elements in rev-vdW-DF2. It has no spin–orbit coupling, whose lowering of a heavy atom would put deposition further downhill. No rate or simulation uses it. Against the tabulated enthalpies of 12 reductions of gaseous halides and oxides by H₂, the mean absolute error was 0.46 eV (20% of the mean size) in ωB97M-V, 0.55 (23%) in ωB97M(2) and 0.35 (15%) in CCSD(T). So ωB97M-V missed our pass mark (0.5 eV and 15%). On the 26 reactions by which the slabs' methods were checked, the mean absolute error was 0.72 eV (21% of the mean size) in ωB97M-V, 0.85 (25%) in ωB97M(2) and 0.32 (9.4%) in CCSD(T). On the 3 that burn ligands, the mean absolute error was 1.68 eV (2.7% of the mean size) in ωB97M-V, 1.68 (2.7%) in ωB97M(2) and 0.32 (2.1%) in CCSD(T) (on the 1 that gave a value). No scored case had Rh or Ir.", "enthalpy_at_25_°C_eV": {"CCSD(T)": -1.0, "ωB97M-V": -1.26, "ωB97M(2)": -0.8}}}, "doses": [{"dose": "Rh(C2H4)2(acac)", "sum": "Rh(C2H4)2(acac)(g) → Rh(s) + 2 C2H4(g) + 2 CO(g) + 2 H2(g) + 3 CH*", "steps": [{"step": "Rh(C2H4)2(acac)(g) → Rh(C2H4)2(acac)*", "rev-vdW-DF2": [-2.46, 0.0, 3.7, 3.7, 3.6], "r²SCAN+rVV10": [-3.12, 0.0, 3.7, 3.7, 3.6], "optB88-vdW": [-2.48, 0.0, 3.7, 3.7, 3.6], "RPBE": [0.47, 0.47, -8.3, -7.4, -6.8]}, {"step": "Rh(C2H4)2(acac)* → Rh(CH3C(O)CHC(CH2)O)(C2H4)2* + H*", "rev-vdW-DF2": [-0.34, 0.45, 9.5, 10.1, 10.5], "r²SCAN+rVV10": [-0.42, 0.39, 10.1, 10.6, 10.9], "optB88-vdW": [-0.22, 0.54, 8.4, 9.2, 9.8], "RPBE": [-0.2, 0.55, 8.3, 9.1, 9.7], "bonds_at_the_saddle": "C–H 1.40 Å", "log10_prefactor": 14.0}, {"step": "Rh(CH3C(O)CHC(CH2)O)(C2H4)2* → Rh(C2H4)2* + CH3C(O)CHC(CH2)O*", "rev-vdW-DF2": [0.05, 0.43, 9.0, 9.8, 10.4], "r²SCAN+rVV10": [0.03, 0.37, 9.6, 10.3, 10.8], "optB88-vdW": [0.04, 0.36, 9.7, 10.4, 10.9], "RPBE": [-0.23, 0.31, 10.2, 10.8, 11.2], "bonds_at_the_saddle": "Rh–O 2.47 Å", "log10_prefactor": 13.6}, {"step": "CH3C(O)CHC(CH2)O* → CH2C(O)CHC(CH2)O* + H*", "rev-vdW-DF2": [-0.4, 0.26, 10.7, 10.9, 11.1], "r²SCAN+rVV10": [-0.52, 0.2, 11.3, 11.4, 11.6], "optB88-vdW": [-0.29, 0.39, 9.3, 9.8, 10.2], "RPBE": [-0.12, 0.52, 7.9, 8.7, 9.2], "bonds_at_the_saddle": "C–H 1.44 Å", "log10_prefactor": 13.2}, {"step": "CH2C(O)CHC(CH2)O* → CH2C(O)CHC(CH)O* + H*", "rev-vdW-DF2": [0.54, 1.13, 3.2, 5.1, 6.4], "r²SCAN+rVV10": [0.63, 1.24, 2.0, 4.1, 5.5], "optB88-vdW": [0.62, 1.2, 2.4, 4.4, 5.8], "RPBE": [0.38, 0.99, 4.7, 6.3, 7.4], "bonds_at_the_saddle": "C–H 1.58 Å", "log10_prefactor": 15.0}, {"step": "CH2C(O)CHC(CH)O* → CH2C(O)CHCO* + CH*", "rev-vdW-DF2": [-0.68, 0.52, 7.8, 8.7, 9.4], "r²SCAN+rVV10": [-0.86, 0.52, 7.8, 8.7, 9.4], "optB88-vdW": [-0.59, 0.6, 7.0, 8.1, 8.8], "RPBE": [-0.45, 0.65, 6.4, 7.6, 8.4], "bonds_at_the_saddle": "C–C 1.82 Å", "log10_prefactor": 13.3}, {"step": "Rh(C2H4)2* → Rh(C2H4)* + C2H4*", "rev-vdW-DF2": [-0.11, 0.09, 11.3, 11.4, 11.5], "r²SCAN+rVV10": [-0.08, 0.11, 11.2, 11.4, 11.5], "optB88-vdW": [-0.11, 0.11, 11.2, 11.3, 11.4], "RPBE": [-0.23, 0.16, 10.7, 10.9, 11.1], "bonds_at_the_saddle": "Rh–C 2.60 Å", "log10_prefactor": 12.3}, {"step": "CH2C(O)CHCO* → CH2C(CH)O* + CO*", "rev-vdW-DF2": [-0.26, 0.82, 5.4, 6.9, 7.9], "r²SCAN+rVV10": [-0.28, 0.91, 4.4, 6.1, 7.3], "optB88-vdW": [-0.23, 0.81, 5.5, 7.0, 8.0], "RPBE": [-0.44, 0.6, 7.7, 8.8, 9.6], "bonds_at_the_saddle": "C–C 1.83 Å", "log10_prefactor": 14.1}, {"step": "CH2C(CH)O* → CH2C(C)O* + H*", "rev-vdW-DF2": [-0.1, 0.45, 10.3, 10.9, 11.4], "r²SCAN+rVV10": [-0.17, 0.56, 9.1, 10.0, 10.6], "optB88-vdW": [-0.02, 0.47, 10.1, 10.8, 11.3], "RPBE": [-0.04, 0.23, 12.6, 12.9, 13.1], "bonds_at_the_saddle": "C–H 1.55 Å", "log10_prefactor": 14.9}, {"step": "CH2C(C)O* → CH2CO* + C*", "rev-vdW-DF2": [-0.29, 0.55, 8.4, 9.3, 10.0], "r²SCAN+rVV10": [-0.39, 0.65, 7.3, 8.5, 9.3], "optB88-vdW": [-0.27, 0.54, 8.5, 9.4, 10.1], "RPBE": [-0.27, 0.39, 10.1, 10.8, 11.2], "bonds_at_the_saddle": "C–C 1.99 Å", "log10_prefactor": 14.2}, {"step": "Rh(C2H4)* → Rh* + C2H4*", "rev-vdW-DF2": [0.35, 0.52, 6.8, 7.7, 8.4], "r²SCAN+rVV10": [0.32, 0.46, 7.4, 8.2, 8.8], "optB88-vdW": [0.35, 0.52, 6.7, 7.7, 8.3], "RPBE": [0.61, 0.83, 3.4, 4.9, 6.0], "bonds_at_the_saddle": "Rh–C 2.78 Å", "log10_prefactor": 12.3}, {"step": "CH2CO* → CHCO* + H*", "rev-vdW-DF2": [-0.17, 0.5, 9.6, 10.3, 10.8], "r²SCAN+rVV10": [-0.14, 0.56, 8.9, 9.7, 10.3], "optB88-vdW": [-0.12, 0.55, 9.0, 9.8, 10.4], "RPBE": [-0.26, 0.4, 10.6, 11.2, 11.6], "bonds_at_the_saddle": "C–H 1.54 Å", "log10_prefactor": 14.7}, {"step": "CHCO* → CO* + CH*", "rev-vdW-DF2": [-1.19, 0.24, 11.0, 11.4, 11.7], "r²SCAN+rVV10": [-1.33, 0.2, 11.4, 11.8, 12.0], "optB88-vdW": [-1.13, 0.32, 10.1, 10.7, 11.0], "RPBE": [-1.11, 0.31, 10.2, 10.8, 11.1], "bonds_at_the_saddle": "C–C 1.59 Å", "log10_prefactor": 13.5}, {"step": "C2H4* → C2H4(g)", "times": "2", "rev-vdW-DF2": [1.26, 1.26, 3.3, 5.4, 6.9], "r²SCAN+rVV10": [1.49, 1.49, 0.7, 3.3, 5.1], "optB88-vdW": [1.23, 1.23, 3.6, 5.7, 7.2], "RPBE": [0.51, 0.51, 11.2, 12.0, 12.5], "log10_prefactor": 16.5}, {"step": "CO* → CO(g)", "times": "2", "rev-vdW-DF2": [2.1, 2.1, -5.7, -1.9, 0.7], "r²SCAN+rVV10": [2.3, 2.3, -7.8, -3.7, -0.8], "optB88-vdW": [2.0, 2.0, -4.6, -1.0, 1.5], "RPBE": [1.58, 1.58, -0.2, 2.7, 4.6], "log10_prefactor": 16.6}, {"step": "C* + H* → CH*", "rev-vdW-DF2": [-0.28, 0.74, 5.5, 6.9, 7.8], "r²SCAN+rVV10": [-0.17, 0.82, 4.7, 6.2, 7.3], "optB88-vdW": [-0.35, 0.74, 5.5, 6.9, 7.9], "RPBE": [-0.37, 0.73, 5.6, 7.0, 8.0], "bonds_at_the_saddle": "C–H 1.61 Å", "log10_prefactor": 13.4}, {"step": "2 H* → H2*, with no saddle by assumption", "times": "2", "note": "Many starts of H2* fell apart as they relaxed on the learned potential PET-MAD, so the simulation lets it split and rejoin with no saddle, beside any path that has one. DFT didn't test that.", "reaction_energy_eV": {"rev-vdW-DF2": 0.57, "r²SCAN+rVV10": 0.62, "optB88-vdW": 0.53, "RPBE": 0.53}}, {"step": "H2* → H2(g)", "times": "2", "rev-vdW-DF2": [0.47, 0.47, 9.4, 10.2, 10.7], "r²SCAN+rVV10": [0.65, 0.65, 7.4, 8.6, 9.3], "optB88-vdW": [0.39, 0.39, 10.3, 10.9, 11.3], "RPBE": [0.22, 0.22, 12.0, 12.3, 12.6], "log10_prefactor": 14.3}, {"step": "Rh* → Rh(s)", "reaction_energy_eV": {"rev-vdW-DF2": -1.55, "r²SCAN+rVV10": -1.62, "optB88-vdW": -1.47, "RPBE": -1.36}}]}, {"dose": "H2", "sum": "9/2 H2(g) + 3 CH* → 3 CH4(g)", "steps": [{"step": "H2(g) → H2*", "times": "9/2", "rev-vdW-DF2": [-0.47, 0.0, 5.8, 5.7, 5.7], "r²SCAN+rVV10": [-0.65, 0.0, 5.8, 5.7, 5.7], "optB88-vdW": [-0.39, 0.0, 5.8, 5.7, 5.7], "RPBE": [-0.22, 0.0, 5.8, 5.7, 5.7]}, {"step": "H2* → 2 H*", "times": "9/2", "rev-vdW-DF2": [-0.57, 0.02, 13.0, 13.1, 13.1], "r²SCAN+rVV10": [-0.62, 0.01, 13.0, 13.1, 13.1], "optB88-vdW": [-0.53, 0.04, 13.0, 13.1, 13.1], "RPBE": [-0.53, 0.03, 13.0, 13.1, 13.1], "bonds_at_the_saddle": "H–H 1.17 Å", "log10_prefactor": 13.3}, {"step": "CH* + H* → CH2*", "times": "3", "rev-vdW-DF2": [0.59, 0.64, 6.3, 7.5, 8.4], "r²SCAN+rVV10": [0.65, 0.69, 5.7, 7.1, 8.0], "optB88-vdW": [0.56, 0.64, 6.3, 7.6, 8.4], "RPBE": [0.55, 0.62, 6.6, 7.8, 8.6], "bonds_at_the_saddle": "C–H 1.44 Å", "log10_prefactor": 13.2}, {"step": "CH2* + H* → CH3*", "times": "3", "rev-vdW-DF2": [0.18, 0.59, 6.7, 7.9, 8.7], "r²SCAN+rVV10": [0.23, 0.64, 6.1, 7.4, 8.3], "optB88-vdW": [0.12, 0.58, 6.8, 7.9, 8.8], "RPBE": [0.14, 0.58, 6.8, 7.9, 8.8], "bonds_at_the_saddle": "C–H 1.58 Å", "log10_prefactor": 13.1}, {"step": "CH3* + H* → CH4*", "times": "3", "rev-vdW-DF2": [0.05, 0.67, 6.7, 8.0, 9.0], "r²SCAN+rVV10": [0.22, 0.79, 5.3, 6.9, 8.1], "optB88-vdW": [-0.15, 0.57, 7.7, 8.9, 9.8], "RPBE": [-0.47, 0.44, 9.0, 10.0, 10.7], "bonds_at_the_saddle": "C–H 1.55 Å", "log10_prefactor": 13.9}, {"step": "CH4* → CH4(g)", "times": "3", "rev-vdW-DF2": [0.14, 0.14, 11.2, 11.3, 11.3], "r²SCAN+rVV10": [0.21, 0.21, 10.6, 10.8, 10.9], "optB88-vdW": [0.19, 0.19, 10.8, 10.9, 11.0], "RPBE": [-0.11, 0.0, 13.0, 13.1, 13.1], "log10_prefactor": 12.6}]}]}, "competing_reactions": {"fastest_steps_of_each_reactant_and_ligand": {"Rh(C2H4)2(acac)*": [{"step": "Rh(C2H4)2(acac)* → Rh(CH3C(O)CHC(CH2)O)(C2H4)2* + H*", "values": "as above"}, {"step": "Rh(C2H4)2(acac)* → Rh(C2H4)(acac)* + C2H4*", "note": "Its top is the highest of several saddles.", "rev-vdW-DF2": [-0.13, 0.38, 9.3, 10.0, 10.4], "r²SCAN+rVV10": [-0.14, 0.44, 8.7, 9.4, 10.0], "optB88-vdW": [-0.09, 0.43, 8.8, 9.6, 10.1], "RPBE": [-0.2, 0.51, 8.0, 8.9, 9.5], "bonds_at_the_saddle": "Rh–C 2.12 Å", "log10_prefactor": 13.3}, {"step": "Rh(C2H4)2(acac)* → Rh(C2H4)2* + acac*", "rev-vdW-DF2": [0.0, 0.45, 9.1, 9.9, 10.5], "r²SCAN+rVV10": [0.02, 0.56, 7.9, 8.9, 9.7], "optB88-vdW": [0.07, 0.45, 9.0, 9.9, 10.5], "RPBE": [-0.17, 0.38, 9.8, 10.5, 11.0], "bonds_at_the_saddle": "Rh–O 2.90 Å", "log10_prefactor": 13.9}, {"step": "Rh(C2H4)2(acac)* → Rh(C2H4)2(acac)(g)", "rev-vdW-DF2": [2.46, 2.46, -6.2, -1.6, 1.6], "r²SCAN+rVV10": [3.12, 3.12, -13.2, -7.4, -3.3], "optB88-vdW": [2.48, 2.48, -6.4, -1.8, 1.4], "RPBE": [-0.47, 0.0, 13.0, 13.1, 13.1], "log10_prefactor": 20.0}], "CH3CH2I*": [{"step": "CH3CH2I* → C2H4* + H* + I*", "note": "In DFT further bonds parted beyond its top. No minimum was found for CH2CH2I*, whose pieces stand for it.", "rev-vdW-DF2": [-1.58, 0.19, 11.8, 12.0, 12.2], "r²SCAN+rVV10": [-1.86, 0.21, 11.7, 11.9, 12.0], "optB88-vdW": [-1.49, 0.2, 11.7, 11.9, 12.1], "RPBE": [-1.22, 0.26, 11.1, 11.4, 11.6], "bonds_at_the_saddle": "C–H 1.20 Å", "log10_prefactor": 13.7}, {"step": "CH3CH2I* → C2H5* + I*", "rev-vdW-DF2": [-1.21, 0.39, 9.6, 10.2, 10.7], "r²SCAN+rVV10": [-1.4, 0.39, 9.6, 10.2, 10.7], "optB88-vdW": [-1.21, 0.4, 9.5, 10.1, 10.6], "RPBE": [-1.01, 0.54, 8.0, 8.9, 9.5], "bonds_at_the_saddle": "C–I 2.73 Å", "log10_prefactor": 13.6}, {"step": "CH3CH2I* → CH3CH2I(g)", "rev-vdW-DF2": [1.34, 1.34, 2.5, 4.8, 6.5], "r²SCAN+rVV10": [1.57, 1.57, 0.1, 2.8, 4.7], "optB88-vdW": [1.32, 1.32, 2.7, 5.0, 6.6], "RPBE": [0.32, 0.32, 13.0, 13.1, 13.1], "log10_prefactor": 16.6}], "H2*": [{"step": "H2* → 2 H*", "values": "as above"}, {"step": "H2* → H2(g)", "values": "as above"}], "C2H4*": [{"step": "C2H4* → CH2CH* + H*", "rev-vdW-DF2": [-0.07, 0.45, 9.0, 9.5, 9.9], "r²SCAN+rVV10": [-0.17, 0.44, 9.0, 9.6, 10.0], "optB88-vdW": [0.08, 0.56, 7.8, 8.6, 9.1], "RPBE": [0.13, 0.62, 7.2, 8.1, 8.7], "bonds_at_the_saddle": "C–H 1.61 Å", "log10_prefactor": 13.5}, {"step": "C2H4* → C2H4(g)", "values": "as above"}, {"step": "C2H4* → 2 CH2*", "rev-vdW-DF2": [0.23, 1.23, 0.4, 2.6, 4.1], "r²SCAN+rVV10": [0.11, 1.25, 0.2, 2.4, 3.9], "optB88-vdW": [0.42, 1.32, -0.6, 1.7, 3.4], "RPBE": [0.47, 1.39, -1.3, 1.1, 2.8], "bonds_at_the_saddle": "C–C 1.97 Å", "log10_prefactor": 13.4}], "acac*": [{"step": "acac* → CH3C(O)CHC(CH2)O* + H*", "rev-vdW-DF2": [-0.29, 0.39, 10.5, 11.1, 11.4], "r²SCAN+rVV10": [-0.41, 0.32, 11.2, 11.6, 11.9], "optB88-vdW": [-0.25, 0.46, 9.8, 10.4, 10.9], "RPBE": [-0.26, 0.43, 10.1, 10.7, 11.2], "bonds_at_the_saddle": "C–H 1.42 Å", "log10_prefactor": 14.5}]}, "the_precursor_alone": {"about": "One dose and purge of the precursor on the clean face at 400 °C, in rev-vdW-DF2's simulation.", "gases_given_off_less_taken_up_per_nm2": {"H2(g)": 11, "CO(g)": 4.7, "C2H4(g)": 3.1, "Rh(C2H4)2(acac)(g)": -2.4, "C2H2(g)": 0.052, "CH2CO(g)": 0.022}, "left_on_each_nm2": {"C2*": 4.1, "C*": 1.8, "CHC*": 0.056}, "one_of_its_routes": "Rh(C2H4)2(acac)(g) → Rh(s) + 2 C2H4(g) + 2 CO(g) + 7/2 H2(g) + 3/2 C2*", "steps": [{"step": "Rh(C2H4)2(acac)(g) → Rh(C2H4)2(acac)*", "values": "as above"}, {"step": "Rh(C2H4)2(acac)* → Rh(C2H4)2* + acac*", "values": "as above"}, {"step": "acac* → CH3C(O)CHC(CH2)O* + H*", "values": "as above"}, {"step": "CH3C(O)CHC(CH2)O* → CH2C(O)CHC(CH2)O* + H*", "values": "as above"}, {"step": "CH2C(O)CHC(CH2)O* → CH2C(O)CHC(CH)O* + H*", "values": "as above"}, {"step": "CH2C(O)CHC(CH)O* → CH2C(O)CHCO* + CH*", "values": "as above"}, {"step": "Rh(C2H4)2* → Rh(C2H4)* + C2H4*", "values": "as above"}, {"step": "CH2C(O)CHCO* → CH2C(CH)O* + CO*", "values": "as above"}, {"step": "CH2C(CH)O* → CH2C(C)O* + H*", "values": "as above"}, {"step": "CH2C(C)O* → CH2CO* + C*", "values": "as above"}, {"step": "Rh(C2H4)* → Rh* + C2H4*", "values": "as above"}, {"step": "CH2CO* → CHCO* + H*", "values": "as above"}, {"step": "CHCO* → CO* + CH*", "values": "as above"}, {"step": "C2H4* → C2H4(g)", "times": "2", "values": "as above"}, {"step": "CO* → CO(g)", "times": "2", "values": "as above"}, {"step": "CH* → C* + H*", "times": "1/2", "rev-vdW-DF2": [0.28, 1.03, 3.5, 5.2, 6.4], "r²SCAN+rVV10": [0.17, 0.98, 3.9, 5.6, 6.8], "optB88-vdW": [0.35, 1.09, 2.8, 4.6, 5.9], "RPBE": [0.37, 1.1, 2.7, 4.5, 5.9], "bonds_at_the_saddle": "C–H 1.61 Å", "log10_prefactor": 14.2}, {"step": "CH* + C* → CHC*", "times": "3/2", "rev-vdW-DF2": [0.45, 1.33, -1.1, 1.3, 3.1], "r²SCAN+rVV10": [0.57, 1.42, -2.1, 0.5, 2.4], "optB88-vdW": [0.45, 1.31, -1.0, 1.5, 3.2], "RPBE": [0.42, 1.3, -0.8, 1.6, 3.3], "bonds_at_the_saddle": "C–C 2.29 Å", "log10_prefactor": 13.0}, {"step": "CHC* → C2* + H*", "times": "3/2", "rev-vdW-DF2": [0.56, 1.32, 0.6, 2.9, 4.5], "r²SCAN+rVV10": [0.49, 1.31, 0.7, 2.9, 4.5], "optB88-vdW": [0.6, 1.36, 0.2, 2.6, 4.2], "RPBE": [0.59, 1.35, 0.3, 2.6, 4.2], "bonds_at_the_saddle": "C–H 1.63 Å", "log10_prefactor": 14.5}, {"step": "2 H* → H2*, with no saddle by assumption", "times": "7/2", "values": "as above"}, {"step": "H2* → H2(g)", "times": "7/2", "values": "as above"}, {"step": "Rh* → Rh(s)", "values": "as above"}]}, "by_thermodynamics": {"about": "Each reactant's most favourable overall reaction by itself or with the film, whatever its rate, among the calculated solids and this network's gases, by rev-vdW-DF2's free energy at 300 °C.", "Rh(C2H4)2(acac)": {"reaction": "Rh(C2H4)2(acac)(g) → Rh(s) + 17/4 C(s) + CO2(g) + 15/4 CH4(g)", "electronic energy, and free energy at 200, 300 and 400 °C with each gas at 1 bar, in eV": {"rev-vdW-DF2": [-3.92, -6.36, -6.82, -7.26], "r²SCAN+rVV10": [-3.89, -6.33, -6.79, -7.23], "optB88-vdW": [-3.87, -6.32, -6.78, -7.22], "RPBE": [-3.81, -6.25, -6.71, -7.15]}, "agreement": "The functionals agree on the sign at 300 °C, where they differ by up to 0.11 eV, or 2% of its mean size."}, "CH3CH2I": {"reaction": "1/3 Rh(s) + CH3CH2I(g) → 1/3 RhI3(s) + 3/4 C(s) + 5/4 CH4(g)", "electronic energy, and free energy at 200, 300 and 400 °C with each gas at 1 bar, in eV": {"rev-vdW-DF2": [-1.23, -1.23, -1.22, -1.21], "r²SCAN+rVV10": [-1.34, -1.34, -1.33, -1.33], "optB88-vdW": [-1.33, -1.33, -1.32, -1.32], "RPBE": [-0.8, -0.8, -0.79, -0.78]}, "agreement": "The functionals agree on the sign at 300 °C, where they differ by up to 0.54 eV, or 46% of its mean size."}, "H2": "none"}, "decomposition_in_the_gas": {"method": "Single points in Gaussian bases in our DFT code, on PBE0-D3(BJ) structures, for the single steps that a search with the learned potential OrbMol-v2 found likeliest. Saddles have transition-state theory's rates, and bonds that break without one a ceiling, from rejoining at every collision. The rates are for 10 Pa of the vapour in 100 Pa of N2, and are forward ones alone, so less is lost where the products rejoin. Surfaces, chains and routes of several steps aren't counted, and can be far faster. Against 5 measured rates of silanes' and aluminium alkyls' eliminations at high pressure, the rates were off by a mean factor of 18.1 in ωB97M-V, 19.8 in PBE0-D3(BJ) and 86.0 in r²SCAN-D4. As free-energy barriers, in ωB97M-V, 8 differences between them of over 0.2 eV (0.68 on average) were 29% off, and 100% had the right sign. So ωB97M-V missed our pass mark (tenfold, with differences under 50% off and 85% right in sign). No transition metal's rate was checked, nor the slowing at low pressure. These rates aren't in the simulation.", "Rh(C2H4)2(acac)": {"fastest_at_400_°C": "Rh(C2H4)2(acac) → Rh(C2H4)(acac) + C2H4", "log10 of a ceiling on the calculated channels' forward rate per second at 200, 300 and 400 °C": {"ωB97M-V": [1.4, 4.4, 6.1], "PBE0-D3(BJ)": [0.0, 3.3, 5.5], "r²SCAN-D4": [-1.6, 2.0, 4.5], "ωB97M(2)": [-1.4, 2.2, 4.6], "CCSD(T)": [-1.0, 2.5, 4.9]}}, "CH3CH2I": {"fastest_at_400_°C": "CH3CH2I → C2H5 + I", "log10 of a ceiling on the calculated channels' forward rate per second at 200, 300 and 400 °C": {"ωB97M-V": [-9.1, -5.1, -2.4], "PBE0-D3(BJ)": [-9.4, -5.3, -2.5], "r²SCAN-D4": [-8.0, -4.2, -1.5], "ωB97M(2)": [-10.2, -6.0, -3.1], "CCSD(T)": [-10.0, -5.8, -3.0]}}, "H2": {"fastest_at_400_°C": "H2 → 2 H", "log10 of a ceiling on the calculated channels' forward rate per second at 200, 300 and 400 °C": {"ωB97M-V": [-39.8, -31.6, -25.8], "PBE0-D3(BJ)": [-38.0, -30.1, -24.5], "r²SCAN-D4": [-39.4, -31.3, -25.6], "ωB97M(2)": [-39.8, -31.6, -25.8], "CCSD(T)": [-40.2, -31.9, -26.1]}}}}, "simulated_growth": {"about": "Simulated every 25 °C. Growth is the metal's atoms a nm² in the last cycle, and counts from 0.15. It's unlimited, as in chemical vapour deposition, if it's over 30 or if a dose of the precursor by itself still deposits over a quarter as much after 200 to 1,900 s of it, on the shared steps, which lack any traps or routes that this cycle's add. That deposit may then still be changing, by tenfold or more. What one reactant deposits otherwise is named at about that share, and etching is a net loss of the metal. Such rates assume an endless supply of gas. Self-limited growth needn't be saturated, since the cycle may clear the residues that stop a reactant by itself. A window is where growth is self-limited, the metal's share of the deposit is within 9 at.% of the film's, the precursor doesn't go on depositing with its residues, and no foreign solid is named. One is named only if it's favoured at the end of every dose (in unlimited growth, of the precursor's), among the elements and the incomplete set of compounds, nearly all binary, that were calculated. The face also has to hold over one atom a nm² of each of its foreign elements, even if only in whole ligands, so a solid may be favoured within a window too. Of several, the one that gains most for each of its atoms is named, though another may be more stable. All four functionals put every checked deposition from a halide, a carbonyl or RuO4 too far uphill, by about half of its enthalpy's mean size, so a lack of growth, or etching, may be false even where they agree.", "doubt": "The precursor's carbon has no sink in the model's main runs, so any that stays shuts the face, and limits the growth by assumption. A lack of deposition by the precursor alone, or a window's upper end, is therefore no sign that it's stable. In the other limit, if its carbon can also become graphite with no barrier, which may be too easy, the precursor alone first goes on depositing at 150 °C in rev-vdW-DF2. Only bare C atoms and chains become graphite, so any other fragments can jam the face, and delay that by over 100 K.", "rev-vdW-DF2": {"outcomes": {"50 °C": "no growth of Rh, with solid C favoured", "75 to 100 °C": "no growth of Rh", "125 °C": "self-limited growth", "150 °C": "self-limited growth, with solid C favoured", "175 to 650 °C": "self-limited growth"}, "°C": [100, 150, 200, 250, 300, 350, 400], "Rh in a cycle": [0.027, 0.8, 1.4, 1.5, 2.0, 2.3, 2.4], "Rh from the precursor alone, with no sink for its carbon": [0, 0, 0, 0, 0, 0, 0], "Rh from the precursor alone, if its residues can form solids, and its carbon graphite, with no barrier": [0.028, 0.38, 3.2, 44, 410, 2700, 13000], "C left in broken ligands by its first dose": [14, 13, 10, 9.7, 10, 10, 10], "at_100_°C_where_the_cycles_give_no_growth": {"left_on_each_nm2": {"CO*": 12, "I*": 7.0, "H*": 0.14}, "most_limiting_step": "CO* → CO(g), in the dose and purge of CH3CH2I. Its barrier on the bare face is 2.10 eV. Made ten times faster both ways, it raises the growth a few cycles later from 0.027 to 0.14, the most of 21 tried that pile up no residue. Over the last 20 of 200 more cycles the mean growth is 0.15 with that haste, and 0.027 without."}}, "r²SCAN+rVV10": {"outcomes": {"50 to 75 °C": "no growth of Rh, with solid C favoured", "100 to 150 °C": "no growth of Rh", "175 to 650 °C": "self-limited growth"}, "°C": [100, 150, 200, 250, 300, 350, 400], "Rh in a cycle": [0.01, 0.13, 1.7, 2.1, 2.0, 2.4, 2.7], "Rh from the precursor alone, with no sink for its carbon": [0, 0, 0, 0, 0, 0.0064, 0.0066], "Rh from the precursor alone, if its residues can form solids, and its carbon graphite, with no barrier": [0.016, 0.027, 1.5, 25, 250, 1800, 8900], "earlier_cycles_that_did_grow_where_the_last_doesn't,_if_ten_or_more": {"150 °C": 30}, "C left in broken ligands by its first dose": [16, 15, 12, 12, 11, 11, 12], "at_150_°C_where_the_cycles_give_no_growth": {"left_on_each_nm2": {"CO*": 11, "I*": 7.0, "H*": 1.2, "CH*": 0.21}, "most_limiting_step": "CO* → CO(g), in the dose and purge of Rh(C2H4)2(acac). Its barrier on the bare face is 2.30 eV. Made ten times faster both ways, it raises the growth a few cycles later from 0.13 to 0.39, the most of 23 tried that pile up no residue. Over the last 20 of 200 more cycles the mean growth is 0.42 with that haste, and 0.13 without."}}, "optB88-vdW": {"outcomes": {"50 to 100 °C": "no growth of Rh, with solid C favoured", "125 to 150 °C": "self-limited growth, with solid C favoured", "175 to 650 °C": "self-limited growth"}, "°C": [100, 150, 200, 250, 300, 350, 400], "Rh in a cycle": [0.086, 1.4, 2.4, 2.1, 2.2, 2.7, 3.0], "Rh from the precursor alone, with no sink for its carbon": [0, 0, 0, 0.0062, 0.011, 0.013, 0.017], "Rh from the precursor alone, if its residues can form solids, and its carbon graphite, with no barrier": [0.0087, 0.78, 13, 170, 1400, 8500, 39000], "C left in broken ligands by its first dose": [15, 13, 12, 11, 11, 11, 11], "at_100_°C_where_the_cycles_give_no_growth": {"left_on_each_nm2": {"CO*": 9.9, "I*": 7.0, "CH3C*": 0.86}, "most_limiting_step": "CO* → CO(g), in the dose and purge of CH3CH2I. Its barrier on the bare face is 2.00 eV. Made ten times faster both ways, it raises the growth a few cycles later from 0.085 to 0.35, the most of 2 tried that pile up no residue. Over the last 20 of 200 more cycles the mean growth is 0.25 with that haste, and 0.079 without."}}, "RPBE": {"outcomes": {"50 to 650 °C": "no growth of Rh"}, "°C": [100, 150, 200, 250, 300, 350, 400], "Rh in a cycle": [0, 0, 0, 0, 0, 0, 0], "Rh from the precursor alone, with no sink for its carbon": [0, 0, 0, 0, 0, 0, 0], "Rh from the precursor alone, if its residues can form solids, and its carbon graphite, with no barrier": [0, 0, 0, 0, 0, 0, 0], "C left in broken ligands by its first dose": [0, 0, 0, 0, 0, 0, 0], "at_400_°C_where_the_cycles_give_no_growth": {"left_on_each_nm2": {"I*": 1.8, "C*": 0.83}, "most_limiting_step": "Rh(C2H4)2(acac)* → Rh(C2H4)2* + acac*, in the dose and purge of Rh(C2H4)2(acac). Its barrier on the bare face is 0.38 eV. Made ten times faster both ways, it raises the growth a few cycles later from 2.3e-08 to 2.1e-07, the most of 48 tried that pile up no residue. Over the last 20 of 200 more cycles the mean growth is 2.1e-07 with that haste, and 2.3e-08 without."}}, "rev-vdW-DF2, if every adsorbate crowds every other": {"50 to 100 °C": "no growth of Rh, with solid C favoured", "125 °C": "self-limited growth, with solid C favoured", "150 to 225 °C": "no growth of Rh", "250 to 650 °C": "self-limited growth"}, "rev-vdW-DF2, if a metal atom can join or leave the film with one halogen, as at a kink": {"50 °C": "no growth of Rh, with solid C favoured", "75 to 100 °C": "no growth of Rh", "125 °C": "self-limited growth", "150 °C": "self-limited growth, with solid C favoured", "175 to 650 °C": "self-limited growth"}}, "one_simulated_cycle": {"about": "Cycle 3 of rev-vdW-DF2's simulation at 275 °C, on each nm². Only the largest amounts are given.", "doses": [{"dose": "Rh(C2H4)2(acac)", "gases_given_off_less_taken_up": {"H2(g)": 8.3, "CO(g)": 3.5, "Rh(C2H4)2(acac)(g)": -1.7, "C2H4(g)": 1.2, "CH2CO(g)": 0.019}, "left_after_its_purge": {"I*": 4.7, "CH*": 2.5, "CHC*": 2.1, "C2*": 1.1, "C*": 0.79}}, {"dose": "CH3CH2I", "gases_given_off_less_taken_up": {"CH3CH2I(g)": -6.8, "C2H4(g)": 6.8, "H2(g)": 3.5, "I2(g)": 2.2, "HI(g)": 0.085, "C2H2(g)": 0.01}, "left_after_its_purge": {"I*": 7.0, "CH*": 2.4, "CHC*": 2.2, "C2*": 1.2, "C*": 0.76}}, {"dose": "H2", "gases_given_off_less_taken_up": {"H2(g)": -18, "CH4(g)": 9.5, "HI(g)": 2.3, "C2H4(g)": 0.21}, "left_after_its_purge": {"I*": 4.7, "C*": 0.12}}]}, "simulated_window_up_to_400_°C": {"rev-vdW-DF2": "125 and 175 to 400 °C", "r²SCAN+rVV10": "175 to 400 °C", "optB88-vdW": "175 to 400 °C", "RPBE": "none", "agreement": "The functionals disagree on whether there is one.", "rev-vdW-DF2, if every adsorbate crowds every other": "250 to 400 °C", "rev-vdW-DF2, if a metal atom can join or leave the film with one halogen, as at a kink": "125 and 175 to 400 °C", "what the precursor's own deposition leaves of each window if its carbon can also become graphite with no barrier": {"rev-vdW-DF2": "125 °C", "r²SCAN+rVV10": "175 °C", "optB88-vdW": "none"}, "caveat": "Within rev-vdW-DF2's window, a long dose of the precursor by itself favours solid C. It might go on decomposing on that solid, which the model can't show, so a real window may end far lower.", "solids_within_a_cycle": "At 275 °C rev-vdW-DF2 favours solid C after Rh(C2H4)2(acac), by 1.03 eV an atom; and C after CH3CH2I, by 1.04 eV an atom. The model keeps such atoms on top, for another dose to remove, so a real film may be less pure, or that solid.", "self-limited growth, without the window's other conditions": {"rev-vdW-DF2": "125 to 400 °C", "r²SCAN+rVV10": "175 to 400 °C", "optB88-vdW": "125 to 400 °C", "RPBE": "none"}}}